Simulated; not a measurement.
{"formula": "Cu2CdSnTeSe3", "space_group": "Cm", "property": "point defect", "of": {"defect": "F on Te's site"}, "method": {"name": "HSE06 supercell at one k-point, with the atoms held where r²SCAN+rVV10 left them after a search in PBEsol, and corrected for its size", "program": "VASP 6.6.1, with our DFT code for the band gap and the permittivities, and pydefect 0.10.1 for the correction", "known_error": "Twenty donors' levels were 0.13 eV from measured ones on average, but the eight deeper than 0.1 eV were 0.3 off and the worst 1.2; those tests had no host whose gap r²SCAN closes."}, "notes": ["Charges from +1 to −1 were calculated, in a supercell of 48 atoms whose images lie 11.0 Å apart. There, at one mean-value k-point, away from Γ, VASP relaxed eleven defect structures with PBEsol, and then, with r²SCAN+rVV10, the best at each charge that the defect held. A relaxation stops, often at its first step in the second functional, once it is predicted to gain under 4 meV more in the first or 8 meV in the second, and that gain is counted. One that runs out of steps may have up to 50 meV left. The size correction (after Kumagai and Oba) uses a static permittivity of 13.0 to 13.8 by axis, from our DFT code's perturbation theory with r²SCAN. That functional gives this crystal next to no gap, so the permittivity is a rough one, from a coarse k-mesh that avoids the points of high symmetry.", "Only the nearest neighbours are listed, so longer bonds may be left out.", "The remaining notes are on the crystal's structure and ground state.", "r²SCAN+rVV10 puts Cu's and Ag's filled d levels too high, so such a compound's gap is typically 0.6 to 1.1 eV too narrow, and can close."], "caution": "Some of these results are doubtful; see the notes after them.", "values": {"host_band_gap_eV": 0.6, "stable_charges": [1, 0], "further_charges_may_be_stable": true, "transition_levels": [{"charges": "+1/0", "above_valence_band_eV": null, "below_conduction_band_eV": null}]}, "structure": {"cell": {"a": 8.385, "b": 8.365, "c": 7.141, "beta": 125.45}, "sites": [["Cu", "4b", 0, 0.237, 0], ["Cd", "2a", 0.4948, 0, 0.4763], ["Sn", "2a", 0.98, 0, 0.4839], ["Te", "2a", 0.383, 0, 0.777], ["Se", "2a", 0.8825, 0, 0.7668], ["Se", "4b", 0.352, 0.257, 0.2074]], "relaxed_in": "r²SCAN+rVV10", "starting_structure": "a calculated one from the Open Quantum Materials Database"}, "ground_state": {"method": "r²SCAN+rVV10", "program": "our DFT code", "energy_above_hull_meV_per_atom": 21, "magnetic_order": "none"}, "repeats": [{"of": "the study of a defect in HSE06", "report": ["Where the record gives no value, any figure that this repeat has for it isn't a value either.", "Our DFT code repeated one HSE06 run for each charge that counts, on the structure that was picked from VASP's runs, with its own PAW files. Counting from the valence-band top, it has (+1/0) not settled (not settled). VASP's values are in brackets. The gap, the step from the supercell's k-point to the true valence-band top and the permittivity weren't repeated. Our DFT code's orbitals weren't examined, so VASP's runs decide which states count.", "These further numbers aren't settled. By our DFT code's own states, at +1, 0 and −1, (+1/0) lies 0.26 eV inside the conduction band.", "The repeat doesn't remove any doubt that the notes give."], "run_times": {"this_calculation": ["Our DFT code, HSE06 single point, 4 runs (48 atoms, 1 k-point): from 70 s to 3.0 min (spin-polarised) on 16 vCPUs (AMD EPYC), summing to 6.7 min.", "pydefect, finite-size charge corrections, 2 runs: 2 to 3 s each on 4 vCPUs (AMD EPYC).", "Our DFT code, r²SCAN+rVV10 single point with band energies (8 atoms, 100 k-points, bands at 26 k-points): 22 s on 4 vCPUs (AMD EPYC).", "Together these used 1.8 vCPU-hours."]}}], "notes_on_the_results": {"notes": ["VASP then ran HSE06 on three of the defect's structures and on the perfect cell, with the atoms held. Those are the states that were stable in r²SCAN or might become so, and the hybrid hasn't tested any other charge. The valence-band top is the perfect cell's highest level, moved by r²SCAN's step from its k-point to the true top, and the gap of 0.6 eV is HSE06's by our DFT code. Spin–orbit coupling is left out, and may narrow that gap by up to a few tenths of an eV.", "As the Fermi level rises through the gap, the defect's charge goes from +1 to 0. (+1/0) isn't settled: at a charge of 0, not every starting structure settled in the search for a distortion that traps its electron. It isn't known whether the defect can turn negative.", "Counting from the valence-band top, the study from r²SCAN+rVV10's energies, in the same gap, has (+1/−1) unsettled at 0.48 eV.", "At a charge of +1, it has 1 Sn at 2.04 Å and 1 Cd at 2.38 Å, where Te had 2 Cu at 2.55 Å, 1 Sn at 2.76 Å and 1 Cd at 2.80 Å (of which 2 Cu are now 3.73 to 3.76 Å away), and lies 1.1 Å off the site.", "These further numbers aren't settled. By HSE06's own states, at +1, 0 and −1, (+1/0) lies 0.27 eV inside the conduction band.", "In r²SCAN+rVV10 the crystal's bands meet or nearly do, so its step to the valence-band top is rough."]}, "run_times": {"this_property": ["Our DFT code, r²SCAN single point (8 atoms, 48 k-points): 13 s on 4 vCPUs (AMD EPYC).", "Our DFT code, r²SCAN single point (8 atoms, 420 k-points): 29 s on 16 vCPUs (AMD EPYC).", "Our DFT code, r²SCAN single point with band energies (8 atoms, 245 k-points, bands at 334 k-points): 28 s on 16 vCPUs (AMD EPYC).", "Our DFT code, r²SCAN single point with band energies, 3 runs (8 atoms): from 28 s (100 k-points, bands at 4 k-points) to 79 s (245 k-points, bands at 5 k-points) on 4 vCPUs, summing to 2.7 min.", "Our DFT code, HSE06 single point with band energies, 2 runs (8 atoms, 75 k-points): 2.2 min (bands at 3 k-points) and 2.6 min (bands at 5 k-points) on 16 vCPUs (AMD EPYC).", "Our DFT code, HSE06 single point (8 atoms, 75 k-points): 1.7 min on 16 vCPUs (AMD EPYC).", "Our DFT code, r²SCAN DFPT permittivity and Born charges with their ground state (8 atoms, 45 k-points): 8.8 min on 4 vCPUs (Intel Xeon 6975P-C).", "Our DFT code, r²SCAN DFPT Γ-point phonons with their ground state (8 atoms, 45 k-points): 36 min on 4 vCPUs (AMD EPYC 9R45).", "pydefect, finite-size charge corrections, 19 runs: 2 to 4 s each on 4 vCPUs (AMD EPYC), summing to 54 s.", "Its runs, timed or not, include those on the perfect crystal, and the semilocal search for the defect's structures."]}}